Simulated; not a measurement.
{"formula": "PaSnN", "space_group": "P4/nmm", "property": "Mössbauer parameters", "of": {"nucleus": "119Sn"}, "method": {"name": "r²SCAN", "program": "dft", "known_error": "In our tests its isomer shifts missed 27 measured ones by 0.12 mm/s on average, and its splittings were typically a quarter off, and too large for tin(II)."}, "notes": ["The parameters are for atoms at rest. Velocities are for the γ ray of 23.87 keV. The splitting has the sign of eQVzz, for the excited level's tabulated quadrupole moment Q of −132 mb (Stone, IAEA, INDC(NDS)-0833, 2021).", "The hyperfine field rests on the calculated magnetic order, leaves out its orbital and dipolar parts, and isn't given as a value. At Sb in Pd₂MnSb it was 15% too large (Phys. Rev. C 13, OSTI 7362589).", "The isomer shift is against CaSnO₃ or SnO₂, from the density at the nucleus by a straight line that is fitted to the measured shifts of 27 sites. How well it ranks similar crystals hasn't been tested.", "Spin–orbit coupling is left out, which can move the gradients at and beside Pa and Sn. In our tests it moved some heavy elements' by next to nothing, and Bi's in Bi₂Se₃ by over half.", "The gradients are those of the magnetic state, whose order, uneven filling of the orbitals or slight distortion can give a site a gradient or an asymmetry that the structure's symmetry forbids.", "The remaining notes are on the crystal's structure and ground state.", "Few compounds of Pa have been made, so a missing competing phase is likelier than usual.", "A partly filled 5f shell has several states in r²SCAN, and a calculation can end in one that is up to 0.1 eV per atom above the lowest, with another gap and another ranking of the magnetic orders. In our tests, r²SCAN's volumes for metals with moments on uranium, plutonium or americium ran from 6% too small to 15% too large.", "The ground state's moments on protactinium are the spins alone, without the orbital moments that spin–orbit coupling brings. The real moments on protactinium, and their order, may be quite different, and in many such metals they vanish.", "DFT can miss strong correlation in the 5f bands of protactinium, so the real states at the Fermi level may be quite different.", "r²SCAN can give a metal moments that are too large, or that the real one lacks, and can choose the wrong order."], "structure": {"origin_choice": 2, "cell": {"a": 3.955, "c": 7.805}, "sites": [["Pa", "2c", 0.25, 0.25, 0.1476], ["Sn", "2c", 0.25, 0.25, 0.5829], ["N", "2a", 0.75, 0.25, 0]], "relaxed_in": "r²SCAN", "starting_structure": "a guess, made by putting other elements into another crystal's structure, and relaxing or resizing it with learned potentials"}, "values": {"sites": {"Sn": {"isomer_shift_mm_per_s": 2.16, "quadrupole_splitting_mm_per_s": 1.49, "Vzz_1e21_V_per_m2": -18.0, "asymmetry": 0, "Vzz_axis": "along c (towards a neighbouring Pa)", "contact_hyperfine_field_T": null}}}, "ground_state": {"method": "r²SCAN", "program": "dft", "energy_above_hull_meV_per_atom": 3, "magnetic_order": "ferromagnetic"}, "notes_on_the_results": {"notes": ["At Sn the calculation gives a contact hyperfine field of −3.0 T, counted as positive along the crystal's net spin moment.", "By Löwdin's projections, Sn's valence shell holds 1.40 s and 2.60 p electrons, of which the p orbital along the axis of Vzz holds 1.02 electrons, and the two across it 0.79 each on average. These counts move charge from anions to cations, so they compare only between sites with like neighbours, and to about 0.03 electron. In our tests such counts followed large changes of a gradient, but not always those of about 10%. In a few test crystals an s electron was worth about +3.6 mm/s of shift, and a p electron −0.4."]}, "run_times": {"this_property": ["r²SCAN single point with electric field gradients, 2 runs (6 atoms, spin-polarised): 28 s (1,536 k-points) and 46 s (3,150 k-points) on 16 vCPUs (Intel Xeon).", "r²SCAN single point (6 atoms, 784 k-points, spin-polarised): 81 s on 4 vCPUs (Intel Xeon).", "Together these used 25 vCPU-minutes."]}}